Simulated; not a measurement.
{"formula": "CsKIrF6", "space_group": "P312", "property": "electric field gradients and quadrupole couplings", "method": {"name": "r²SCAN", "program": "dft", "known_error": "These runs use the DFT code's usual PAW data, as the ground state did."}, "notes": ["The gradients are for atoms at rest. Vzz is the tensor's principal value of largest size. A coupling is the size of eQVzz/h, for the isotope's tabulated quadrupole moment Q (Stone, IAEA, INDC(NDS)-0833, 2021).", "Spin–orbit coupling is left out, which can move the gradients at and beside Ir. In our tests it moved some heavy elements' by next to nothing, and Bi's in Bi₂Se₃ by over half.", "The gradients are those of the magnetic state, whose order, uneven filling of the orbitals or slight distortion can give a site a gradient or an asymmetry that the structure's symmetry forbids. Where it makes a site's atoms differ, the largest is given. An NQR line leaves out the hyperfine field of that order, which would split it.", "The gradient at Ir depends on how its open d shell is filled, which spin–orbit coupling, left out here, can change. In our tests on four salts of Fe with nearly degenerate d orbitals, the splittings were mostly 1.6 to 3 times too large.", "The remaining notes are on the crystal's structure and ground state.", "The magnetic orders were compared without spin–orbit coupling, which is strong on Ir, and can change which is lowest.", "r²SCAN can choose the wrong magnetic order, or give one to a crystal that really has none."], "caution": "The crystal's structure or ground state is in some doubt; see the notes after the results.", "values": {"sites": {"Cs": {"Vzz_1e21_V_per_m2": -2.7, "asymmetry": 0.0, "isotope": "133Cs", "quadrupole_coupling_size_MHz": 0.224, "highest_NQR_line_MHz": 0.048}, "K": {"Vzz_1e21_V_per_m2": 2.47, "asymmetry": 0.0, "isotope": "39K", "quadrupole_coupling_size_MHz": 3.61, "highest_NQR_line_MHz": 1.8}, "Ir": {"Vzz_1e21_V_per_m2": 45.7, "asymmetry": 0.0, "Vzz_axis": "along c", "isotope": "191Ir", "quadrupole_coupling_size_MHz": 901, "highest_NQR_line_MHz": 450}, "F": {"Vzz_1e21_V_per_m2": 16.6, "asymmetry": 0.23}}}, "structure": {"cell": {"a": 6.277, "c": 5.908}, "sites": [["Cs", "1a", 0, 0, 0], ["K", "1d", "1/3", "2/3", 0.5], ["Ir", "1f", "2/3", "1/3", 0.5], ["F", "6l", 0.4128, 0.0782, 0.6891]], "relaxed_in": "r²SCAN", "starting_structure": "a calculated one from the Alexandria database"}, "ground_state": {"method": "r²SCAN", "program": "dft", "energy_above_hull_meV_per_atom": 53, "magnetic_order": "ferromagnetic", "kind_of_order_is_decided_in_this_method": false}, "notes_on_the_results": {"notes": ["By Löwdin's projections in the DFT code, Ir's d orbitals hold 6.71 electrons, and dxy + dx²−y² − (dxz + dyz)/2 − dz² is +0.56, with z along the axis of Vzz. These counts move charge from anions to cations, so they compare only between sites with like neighbours, and to about 0.03 electron. A positive imbalance makes Vzz more positive, but uneven p orbitals, which aren't counted, often outweigh it.", "The gradient at Ir is less sure than the known error says.", "The remaining notes are on the crystal's structure and ground state.", "The magnetic order is undecided, since the lowest states are too close to rank with confidence.", "The gap depends on the order: in r²SCAN and on the same k-points, another state, with opposed spins and no net moment, has a gap that is 0.06 eV wider.", "Without a U, the gap in r²SCAN of a compound with moments on an open d shell can be several times too narrow.", "We don't give the band gap with spin–orbit coupling, which is in doubt."]}, "run_times": {"this_property": ["r²SCAN single point with electric field gradients (9 atoms, 288 k-points, spin-polarised): 40 s on 4 vCPUs (Intel Xeon).", "r²SCAN single point (9 atoms, 288 k-points, spin-polarised): 61 s on 4 vCPUs (Intel Xeon).", "Together these used 6.7 vCPU-minutes."]}}